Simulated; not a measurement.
{"formula": "BaCaRh2N2", "space_group": "P-4m2", "property": "optical response and colour of a metal", "method": {"name": "r²SCAN", "program": "dft", "known_error": "In our tests on 21 metals, its reflectance near 633 nm missed the measured one by 4 percentage points in the median, but by 19 to 28 in copper, TiN and AuAl₂, and in an earlier test by 38 in VN."}, "notes": ["The spectrum is that of independent particles, without local fields or spin–orbit coupling. The free electrons' damping isn't calculated, but taken as 0.1 eV. The transitions between bands are smeared by 0.1 eV, and their lifetimes, which would smooth peaks and dips, are left out.", "The lowest plasmon is taken as the first energy at which ε₁ rises through zero with an ε₂ under 2, or under 5 if that zero is sharp. The strongest peak of energy loss can lie far higher. Over 8 eV ε₁ often grazes zero, so the plasmon can be many eV wide, and another zero could have counted. Its energy hasn't been tested against measurement."], "values": {"unscreened_plasma_energy_of_free_electrons_eV": 4.91, "least_unscreened_plasma_energy_over_polarisations_eV": 1.69, "polarisation_of_plasmon_and_onset": "across c", "lowest_plasmon_eV": 20.22, "interband_onset_eV": null, "reflectance_percent": {"450 nm": 44, "550 nm": 37, "633 nm": 52, "650 nm": 53}, "permittivity_at_633_nm": {"ε1": -1.7, "ε2": 4.7}, "dip_in_reflectance": {"wavelength_nm": 530, "reflectance_percent": 35}, "interband_ε2": {"0.5 eV": 26, "0.75 eV": 27, "1 eV": 12, "1.25 eV": 8.9, "1.5 eV": 6.7, "2 eV": 4.2, "3 eV": 7.5, "5 eV": 3.4}, "plasmonic_quality_−ε1/ε2_at_633_nm": 0.36, "colour_CIELAB": {"L*": 71, "a*": 13, "b*": -2, "C*": 13}, "sunlight_absorbed_by_an_opaque_piece_percent": 44, "daylight_through_a_10_nm_film_percent": 50, "width_of_hyperbolic_range_eV": 0.6, "absorption_of_a_small_sphere_in_water_um2_per_um3": {"400 to 700 nm": 28, "700 to 1350 nm": 6.6}, "mean_interband_ε2_from_800_to_2500_nm": 16}, "structure": {"cell": {"a": 3.763, "c": 7.772}, "sites": [["Ba", "1a", 0, 0, 0], ["Ca", "1d", 0, 0, 0.5], ["Rh", "2f", 0.5, 0.5, 0.2862], ["N", "2g", 0, 0.5, 0.2829]], "relaxed_in": "r²SCAN", "starting_structure": "a calculated one from the Open Quantum Materials Database"}, "ground_state": {"method": "r²SCAN", "program": "dft", "energy_above_hull_meV_per_atom": 6, "magnetic_order": "none"}, "notes_on_the_results": {"notes": ["The DFT code found the electrons' ground state again for the spectrum, with its own PAW datasets, at the structure that an earlier build had relaxed. The spectrum's ε₁ includes, at each photon energy, the part from the empty bands above those that are summed, and from the atoms' cores where their datasets allow that.", "A reflectance is a flat surface's at normal incidence, and the colour is that of its mirror reflection in daylight. They and ε are means over polarisations. The film is free-standing, and the sunlight is AM1.5G. The sphere is far smaller than the wavelength, and a value for a range is a mean over photon energy. The dip is the lowest clear local minimum from 390 to 750 nm, and its place is only rough.", "The crystal is so anisotropic that the film is calculated from the whole tensor of ε, and not from its mean. The film's value is the daylight that passes through flat grains which are much wider than the wavelength, averaged over all their orientations, for unpolarised light that falls face on. A single crystal 10 nm thick would pass 46 to 57%, depending on its orientation. A film whose grains are far smaller than its thickness would pass 50%, by Bruggeman's effective medium. We haven't tested either model of the grains against a measured film, and grains of a size between them can give a value outside both.", "The free electrons' plasma energy is 4.91 eV (5.9 across c and 1.7 along c). The plasmon is given for light polarised across c, where the crystal conducts best. That polarisation's ε₁ first rises through zero at 2.37 eV, but with an ε₂ of 6.2 that is too damped to count as a plasmon. The lowest zero that is sharp, or has little loss, is the plasmon at 20.22 eV.", "Up to 8 eV, the mean ε₂ of the transitions between bands has a local peak of 9.7 at 2.6 eV. For light polarised across c, the ε₂ of the transitions between bands is already over 1 at 0.3 eV, the lowest energy that is looked at, so no onset is given. A clear window, in which it stays under 1 just above the plasmon, is looked for only where the plasmon lies under 5 eV.", "At 633 nm, by axis, ε is −6.7 + 5.5i across c and 8.3 + 3.0i along c. Depending on the polarisation, it reflects 66% across c and 25% along c, a contrast of 40 points by the unrounded values.", "Between 0.5 and 5 eV, a small sphere of it in water absorbs with its most prominent peak at 4.92 eV, where its cross-section for each volume is 66 μm² per μm³ and ε is 0.33 + 3.1i. The sphere's plasmon needs ε₁ near −3.5 and a small ε₂.", "From 1.49 eV to 2.09 eV the crystal is hyperbolic: ε₁ is negative for one polarisation and positive for another, and in both larger in size than ε₂. The loss matters least at 1.70 eV, where ε is −10 + 6.8i across c and 6.0 + 3.9i along c. Its lower end is set by the positive ε₁, and just beyond it ε is 4.6 + 4.7i along c. Its upper end is set by the negative ε₁, and just beyond it ε is −4.5 + 4.5i across c."]}, "run_times": {"this_property": ["r²SCAN single point with independent-particle optics (6 atoms, 512 k-points, 55 empty bands, k·p interpolation between the k-points): 50 s on 16 vCPUs (Intel Xeon)."]}}